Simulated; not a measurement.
{"formula": "ZnGaAl14", "space_group": "Amm2", "property": "Bader charges", "method": {"name": "r²SCAN, with Bader's analysis of the density", "program": "our DFT code", "known_error": "In our tests on over 100 crystals, our DFT code's and VASP's mean charges of an element differed by 0.01 e in the median, and by about 0.3 e at most, in perchlorates, where our DFT code's match a calculation with all the electrons."}, "notes": ["Sites are numbered by element in the order of the structure's list, and are given only where an element's atoms differ by 0.05 e or more.", "A Bader charge is not an oxidation state: in a salt it's usually smaller, and in an alloy it also counts how the atoms share the space.", "Our own script averages the atoms' charges, and gives any maximum of the density on a bond between two like atoms of a non-metal or metalloid to those atoms.", "Electrons between the atoms, as in an electride, count as an atom's unless the density has a maximum there."], "structure": {"cell": {"a": 9.244, "b": 5.646, "c": 9.766}, "sites": [["Zn", "2a", 0, 0, 0], ["Ga", "2a", 0, 0, 0.4989], ["Al", "2b", 0.5, 0, 0.3335], ["Al", "2b", 0.5, 0, 0.8337], ["Al", "4c", 0.2485, 0, 0.1669], ["Al", "4c", 0.2503, 0, 0.6673], ["Al", "4d", 0, 0.2495, 0.7497], ["Al", "4e", 0.5, 0.2495, 0.0837], ["Al", "8f", 0.2493, 0.249, 0.9168]], "relaxed_in": "r²SCAN", "starting_structure": "a calculated one from the Alexandria database"}, "values": {"mean_charges_e": {"Zn": -0.5, "Ga": -0.82, "Al": 0.09}, "charges_of_unlike_sites_e": {"Al1": -0.04, "Al2": -0.04, "Al3": 0.12, "Al4": 0.12, "Al5": 0.14, "Al6": -0.01, "Al7": 0.16}, "mean_basin_volumes_Å3": {"Zn": 17.0, "Ga": 19.7, "Al": 15.6}}, "ground_state": {"method": "r²SCAN", "program": "our DFT code", "energy_above_hull_meV_per_atom": 34, "magnetic_order": "none"}, "run_times": {"this_property": ["Our DFT code, r²SCAN single point with Bader charges (16 atoms, 864 k-points): 24 s on 16 vCPUs (AMD EPYC)."]}}